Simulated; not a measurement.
{"material": "amorphous La₁O₁.₀₉N₀.₂₇ on monolayer MoTe₂", "family": "amorphous insulators on monolayer channels", "design": {"channel": "MoTe2", "host": "La", "guest": "La", "share": 0.5, "nitrogen": 0.2}, "what": "one periodic stack of partly crystallised La₁O₁.₀₉N₀.₂₇ and monolayer MoTe₂, with two interfaces", "formula": "La53Mo12H8N15O61Te24", "method": "A stack is periodic, with one perfect trigonal prismatic sheet of 12 formula units between the two faces of a film of the insulator. The film was melted and quenched alone by the learned potential PET-MAD, with every mass set to 25 u, and four hydrogens on each face, which extra anions balance (two H₂O in an oxide). Restraints kept it within 21 Å, the anions apart, and each hydrogen on an anion near its face. That potential, with D3's dispersion, laid the sheet on the film and set the stack's height. Then r²SCAN+rVV10 relaxed its atoms for up to about eight steps at Γ, and r²SCAN at one other k-point lined up the sheet and the film's middle by the potentials at their atoms. The insulator's edges are medians over 6 cells of the glass alone, which PET-MAD quenched and r²SCAN relaxed. They are from PBE0 with 1/ε∞ of exact exchange, in one snapshot of PET-MAD's zero-point and 300 K vibrations. The sheet is cut from the 2H crystal, as r²SCAN+rVV10 relaxes that. Its edges are the free sheet's in HSE06, each moved as spin–orbit coupling moves r²SCAN's. The code is our DFT code, but for the crystal, the spin–orbit shifts and the glass's ε∞, which are VASP's.", "check_against_measurements": {"summary": "This method failed its check, against 20 barriers for holes by photoemission on MoS₂ and WS₂ of one or more layers. A change of insulator was 1.31 eV off (root mean square), where 0.5 was allowed and predicting no change gives 1.28. The values were 1.0 eV off, and the worst, one each of TiO₂ and ZnO, 2.5 eV. Three changes of channel on silica were 0.95 eV off, against 0.57. Six conduction edges by internal photoemission were from 0.4 eV too low to 1.4 eV too high. These figures are from before hydrogen was tethered to the anions in the melt. The channel's gap, which the barrier for electrons subtracts, is unchecked, as are the density, the permittivity and the bonds.", "properties": {}}, "caveats": ["The barriers rest on the dipoles of the film's faces, which the potential and the assumed amount of hydrogen set, and the standard errors leave that out. The potential feels no long-range field, and nothing keeps a film unpolarised. So a stack's barriers are for the film's middle, between faces whose own can differ by 2 eV. An insulator that is grown on a sheet may meet it quite differently, and its screening of the sheet's gap isn't included.", "A stack has a gap if r²SCAN gives it over 0.3 eV at its one k-point. The others are averaged in, and the mean is unsound if they are the majority.", "By our own rule, a cell is partly crystallised if its cations' strongest Bragg peak is over half a perfect crystal's. Glassy ones have 0.15 to 0.4 of it, and some lie between.", "The hybrid's gaps of these glasses can miss those of real films by about 2 eV either way. Silica's is 9.9 eV against a measured 8.9 (Afanas'ev and Stesmans, 2000).", "The quick quench leaves defects in some films, such as molecules of water, or silicon with under four anions."], "this_stack": {"electron_barrier_ev": null, "hole_barrier_ev": null, "r2scan_gap_at_one_k_point_ev": 0.019}, "mean_of_all_stacks": {"electron_barrier_ev": null, "hole_barrier_ev": null, "percent_with_a_gap": 0.0}, "partly_crystallised": true, "strongest_bragg_peak_of_the_cations": 0.753, "closest_pair_across_without_hydrogen": {"atoms": "Te–O", "angstrom": 3.13}, "hydrogens_on_no_anion": 0, "oxygens_with_two_or_more_hydrogens": 0, "quench_ps": 14.7, "structure_from_learned_potential": {"lattice_angstrom": [[12.271, 0.0, 0.0], [-6.135, 10.627, 0.0], [0.0, 0.0, 26.308]], "sites_fractional": [["Mo", 0.1654, 0.6587, 0.0589], ["Te", 0.829, 0.3256, 0.9886], ["Te", 0.828, 0.3251, 0.1239], ["Mo", 0.3272, 0.9858, 0.0579], ["Te", 0.9999, 0.6609, 0.9909], ["Te", 0.9969, 0.6586, 0.1271], ["Mo", 0.1687, 0.1631, 0.056], ["Te", 0.8302, 0.8234, 0.9895], ["Te", 0.8303, 0.8255, 0.1283], ["Mo", 0.3245, 0.4841, 0.0586], ["Te", 0.995, 0.1569, 0.9895], ["Te", 0.9982, 0.1564, 0.123], ["Mo", 0.4976, 0.8291, 0.0588], ["Te", 0.1637, 0.4925, 0.9897], ["Te", 0.1619, 0.4899, 0.1266], ["Mo", 0.4952, 0.3284, 0.0569], ["Te", 0.1631, 0.9903, 0.9908], ["Te", 0.1613, 0.9944, 0.1242], ["Mo", 0.6696, 0.6586, 0.0593], ["Te", 0.331, 0.3265, 0.9867], ["Te", 0.3298, 0.3235, 0.1268], ["Mo", 0.8258, 0.9875, 0.0579], ["Te", 0.4973, 0.6533, 0.995], ["Te", 0.4963, 0.6569, 0.1254], ["Mo", 0.6638, 0.1562, 0.0569], ["Te", 0.3297, 0.8228, 0.9894], ["Te", 0.3306, 0.8233, 0.1275], ["Mo", 0.8298, 0.4934, 0.0574], ["Te", 0.4941, 0.1569, 0.9901], ["Te", 0.4945, 0.1568, 0.123], ["Mo", 0.9941, 0.8243, 0.0588], ["Te", 0.6644, 0.4928, 0.9888], ["Te", 0.6632, 0.4911, 0.126], ["Mo", 0.9966, 0.3264, 0.057], ["Te", 0.6622, 0.9904, 0.9889], ["Te", 0.6639, 0.9937, 0.1276], ["N", 0.612, 0.6113, 0.4531], ["O", 0.4307, 0.872, 0.5262], ["O", 0.5044, 0.4321, 0.5807], ["La", 0.7649, 0.2008, 0.3842], ["O", 0.6179, 0.2736, 0.6366], ["La", 0.5221, 0.7521, 0.2759], ["N", 0.8967, 0.5231, 0.8673], ["La", 0.7299, 0.8588, 0.3932], ["O", 0.2071, 0.4058, 0.8601], ["O", 0.0798, 0.1843, 0.506], ["N", 0.3703, 0.1566, 0.7471], ["La", 0.5439, 0.41, 0.4955], ["La", 0.4062, 0.2276, 0.6134], ["O", 0.5562, 0.1446, 0.8429], ["La", 0.182, 0.3873, 0.274], ["O", 0.9763, 0.3024, 0.3267], ["La", 0.0999, 0.5156, 0.8503], ["La", 0.0651, 0.8652, 0.6055], ["La", 0.421, 0.8356, 0.6112], ["La", 0.2132, 0.7577, 0.4978], ["La", 0.3882, 0.1791, 0.8444], ["La", 0.7583, 0.3006, 0.828], ["N", 0.9714, 0.3208, 0.4413], ["La", 0.9558, 0.6304, 0.726], ["O", 0.8507, 0.0732, 0.5795], ["La", 0.2033, 0.7614, 0.2769], ["N", 0.624, 0.9946, 0.4319], ["O", 0.0901, 0.2075, 0.7587], ["La", 0.3961, 0.5209, 0.6235], ["O", 0.1857, 0.0833, 0.3766], ["La", 0.8615, 0.4215, 0.4864], ["O", 0.7518, 0.4541, 0.7686], ["La", 0.6466, 0.9887, 0.7338], ["O", 0.0736, 0.5329, 0.5203], ["La", 0.0617, 0.1923, 0.8456], ["O", 0.3415, 0.319, 0.4473], ["O", 0.2151, 0.4294, 0.5734], ["La", 0.7643, 0.2008, 0.6153], ["N", 0.1044, 0.8352, 0.6865], ["O", 0.4186, 0.5404, 0.2864], ["N", 0.4097, 0.5561, 0.7517], ["La", 0.3199, 0.323, 0.7387], ["O", 0.2766, 0.3012, 0.6523], ["O", 0.0376, 0.8137, 0.787], ["O", 0.1849, 0.7341, 0.3678], ["La", 0.8548, 0.1029, 0.4932], ["O", 0.6315, 0.2956, 0.4383], ["O", 0.9776, 0.9868, 0.6477], ["La", 0.8563, 0.3859, 0.2708], ["O", 0.1824, 0.1058, 0.8706], ["O", 0.5136, 0.7819, 0.8925], ["O", 0.6367, 0.3084, 0.2305], ["O", 0.8374, 0.7472, 0.5836], ["La", 0.089, 0.5283, 0.6091], ["N", 0.4793, 0.3977, 0.8149], ["O", 0.6217, 0.9906, 0.6441], ["O", 0.2142, 0.4185, 0.365], ["O", 0.2966, 0.9726, 0.2288], ["O", 0.542, 0.4324, 0.691], ["La", 0.4158, 0.8574, 0.388], ["La", 0.4487, 0.9097, 0.8451], ["La", 0.0643, 0.4979, 0.3738], ["O", 0.9351, 0.9607, 0.8304], ["O", 0.7385, 0.8706, 0.2887], ["O", 0.3007, 0.676, 0.8305], ["La", 0.415, 0.1988, 0.3925], ["La", 0.2182, 0.0969, 0.4949], ["O", 0.9448, 0.3021, 0.8297], ["O", 0.1017, 0.5432, 0.2828], ["O", 0.6473, 0.6855, 0.8322], ["N", 0.7618, 0.5645, 0.281], ["La", 0.0752, 0.2049, 0.3855], ["La", 0.5062, 0.4013, 0.2704], ["N", 0.3488, 0.9931, 0.434], ["O", 0.4254, 0.8845, 0.7516], ["O", 0.6577, 0.9708, 0.8219], ["O", 0.7532, 0.2149, 0.5276], ["O", 0.8491, 0.4249, 0.355], ["O", 0.331, 0.6339, 0.4579], ["O", 0.8131, 0.6921, 0.7023], ["O", 0.29, 0.6351, 0.651], ["O", 0.0884, 0.8613, 0.2996], ["La", 0.8389, 0.7221, 0.4937], ["O", 0.7538, 0.5087, 0.5321], ["O", 0.4273, 0.1736, 0.3056], ["La", 0.9783, 0.309, 0.731], ["La", 0.2565, 0.9359, 0.7461], ["La", 0.7563, 0.8794, 0.6199], ["O", 0.9727, 0.2926, 0.2258], ["O", 0.5215, 0.7396, 0.363], ["La", 0.8752, 0.7876, 0.2833], ["O", 0.0687, 0.1534, 0.2966], ["La", 0.0712, 0.8913, 0.8642], ["La", 0.7354, 0.8707, 0.8655], ["O", 0.7539, 0.2127, 0.7402], ["La", 0.088, 0.8525, 0.3934], ["La", 0.4285, 0.5267, 0.3902], ["O", 0.8657, 0.068, 0.3746], ["N", 0.718, 0.1679, 0.2964], ["La", 0.6333, 0.591, 0.7532], ["La", 0.4184, 0.5598, 0.8453], ["La", 0.5935, 0.2852, 0.7233], ["La", 0.2108, 0.0873, 0.2817], ["N", 0.9785, 0.3105, 0.6437], ["La", 0.7516, 0.5406, 0.3773], ["O", 0.0793, 0.8669, 0.4908], ["O", 0.9122, 0.5377, 0.6439], ["La", 0.8626, 0.0988, 0.2806], ["La", 0.5195, 0.0808, 0.2593], ["La", 0.5335, 0.0831, 0.4902], ["O", 0.7534, 0.8899, 0.7136], ["O", 0.7791, 0.8831, 0.4845], ["O", 0.4278, 0.1907, 0.528], ["La", 0.0772, 0.1946, 0.6052], ["O", 0.196, 0.7662, 0.5806], ["O", 0.2769, 0.9465, 0.8395], ["La", 0.3006, 0.6578, 0.7394], ["O", 0.1986, 0.0814, 0.5812], ["O", 0.9205, 0.6072, 0.4394], ["N", 0.865, 0.7717, 0.3701], ["N", 0.5335, 0.7329, 0.5868], ["O", 0.2997, 0.289, 0.2498], ["O", 0.0792, 0.5239, 0.7586], ["N", 0.4205, 0.867, 0.2957], ["La", 0.1759, 0.4183, 0.4888], ["La", 0.7294, 0.5342, 0.6187], ["La", 0.9514, 0.9185, 0.7303], ["La", 0.5416, 0.7554, 0.4984], ["O", 0.526, 0.4178, 0.3561], ["H", 0.2786, 0.9675, 0.193], ["H", 0.9729, 0.2892, 0.1894], ["H", 0.6442, 0.3286, 0.1949], ["H", 0.7584, 0.548, 0.2426], ["H", 0.4691, 0.7616, 0.9243], ["H", 0.8556, 0.5606, 0.845], ["H", 0.8767, 0.5358, 0.9036], ["H", 0.5578, 0.4272, 0.8375]]}, "structure_after_r2scan": {"lattice_angstrom": [[12.271, 0.0, 0.0], [-6.135, 10.627, 0.0], [0.0, 0.0, 26.308]], "sites_fractional": [["Mo", 0.1569, 0.6438, 0.0573], ["Te", 0.8161, 0.3105, 0.9879], ["Te", 0.8167, 0.312, 0.1228], ["Mo", 0.3104, 0.9659, 0.0576], ["Te", 0.9912, 0.643, 0.9873], ["Te", 0.9883, 0.6405, 0.1273], ["Mo", 0.1809, 0.1623, 0.055], ["Te", 0.8186, 0.808, 0.9863], ["Te", 0.8168, 0.8079, 0.1275], ["Mo", 0.3101, 0.4632, 0.0567], ["Te", 0.9876, 0.1389, 0.9924], ["Te", 0.9893, 0.1372, 0.1177], ["Mo", 0.488, 0.8202, 0.0571], ["Te", 0.151, 0.4761, 0.9877], ["Te", 0.1516, 0.4746, 0.1258], ["Mo", 0.4869, 0.3287, 0.0555], ["Te", 0.1449, 0.9718, 0.9921], ["Te", 0.1413, 0.9747, 0.1216], ["Mo", 0.6634, 0.6458, 0.0566], ["Te", 0.3266, 0.3177, 0.9818], ["Te", 0.3259, 0.3155, 0.1292], ["Mo", 0.8008, 0.9614, 0.0564], ["Te", 0.4846, 0.6388, 0.9945], ["Te", 0.4857, 0.6426, 0.1219], ["Mo", 0.6566, 0.1372, 0.0563], ["Te", 0.3186, 0.8104, 0.9879], ["Te", 0.319, 0.808, 0.1269], ["Mo", 0.8219, 0.4836, 0.0558], ["Te", 0.4822, 0.1449, 0.9926], ["Te", 0.4839, 0.1464, 0.1194], ["Mo", 0.9723, 0.794, 0.0572], ["Te", 0.6573, 0.4817, 0.9853], ["Te", 0.6564, 0.4828, 0.1255], ["Mo", 0.9852, 0.3153, 0.056], ["Te", 0.6501, 0.9771, 0.9858], ["Te", 0.6509, 0.977, 0.1287], ["N", 0.6181, 0.6171, 0.4509], ["O", 0.4337, 0.8776, 0.5274], ["O", 0.5071, 0.4378, 0.5794], ["La", 0.7691, 0.2053, 0.3851], ["O", 0.6197, 0.2781, 0.6379], ["La", 0.5277, 0.7494, 0.2738], ["N", 0.8831, 0.5092, 0.8616], ["La", 0.7349, 0.8566, 0.3918], ["O", 0.2127, 0.4129, 0.8564], ["O", 0.0828, 0.1864, 0.5068], ["N", 0.3776, 0.1691, 0.7516], ["La", 0.5478, 0.4179, 0.4947], ["La", 0.4123, 0.2376, 0.6132], ["O", 0.5504, 0.1484, 0.8583], ["La", 0.1828, 0.3856, 0.2738], ["O", 0.9764, 0.3035, 0.3267], ["La", 0.0976, 0.5178, 0.8506], ["La", 0.0701, 0.8666, 0.6083], ["La", 0.4217, 0.8395, 0.6122], ["La", 0.2143, 0.7587, 0.4972], ["La", 0.3928, 0.1921, 0.8481], ["La", 0.7518, 0.27, 0.833], ["N", 0.977, 0.3251, 0.443], ["La", 0.9549, 0.6404, 0.7267], ["O", 0.8535, 0.074, 0.5821], ["La", 0.2047, 0.7601, 0.2741], ["N", 0.6192, 0.9892, 0.4339], ["O", 0.0822, 0.195, 0.7601], ["La", 0.4016, 0.5283, 0.6265], ["O", 0.1914, 0.0833, 0.3818], ["La", 0.8722, 0.4287, 0.4878], ["O", 0.7524, 0.483, 0.7633], ["La", 0.6436, 0.9955, 0.7355], ["O", 0.0802, 0.5358, 0.5211], ["La", 0.0688, 0.1992, 0.8495], ["O", 0.3404, 0.3297, 0.4475], ["O", 0.218, 0.4322, 0.5757], ["La", 0.7671, 0.2045, 0.6164], ["N", 0.1375, 0.8268, 0.6847], ["O", 0.4211, 0.537, 0.2858], ["N", 0.4064, 0.5655, 0.7499], ["La", 0.3245, 0.3348, 0.7403], ["O", 0.2799, 0.3029, 0.6545], ["O", 0.0418, 0.8367, 0.7822], ["O", 0.1905, 0.7346, 0.3651], ["La", 0.8604, 0.1046, 0.4951], ["O", 0.635, 0.2981, 0.4383], ["O", 0.9857, 0.9924, 0.6523], ["La", 0.8592, 0.3836, 0.271], ["O", 0.1869, 0.1102, 0.8759], ["O", 0.5162, 0.7856, 0.8932], ["O", 0.6375, 0.3061, 0.2286], ["O", 0.8489, 0.7604, 0.5812], ["La", 0.0948, 0.5364, 0.6106], ["N", 0.4835, 0.4089, 0.8145], ["O", 0.6222, 0.9979, 0.6474], ["O", 0.2147, 0.4215, 0.3647], ["O", 0.2969, 0.9762, 0.2273], ["O", 0.5414, 0.4443, 0.6892], ["La", 0.4159, 0.8486, 0.3855], ["La", 0.4445, 0.9159, 0.8485], ["La", 0.0692, 0.5037, 0.3743], ["O", 0.9382, 0.9711, 0.8364], ["O", 0.7466, 0.8703, 0.2883], ["O", 0.2978, 0.6826, 0.8325], ["La", 0.42, 0.2037, 0.3935], ["La", 0.2175, 0.0997, 0.4959], ["O", 0.9479, 0.299, 0.8341], ["O", 0.0992, 0.5424, 0.2803], ["O", 0.6502, 0.704, 0.8281], ["N", 0.7612, 0.5585, 0.2832], ["La", 0.0816, 0.2091, 0.388], ["La", 0.5091, 0.3974, 0.2711], ["N", 0.3601, 0.9908, 0.4319], ["O", 0.4266, 0.8955, 0.7566], ["O", 0.6663, 0.0058, 0.8263], ["O", 0.7561, 0.2163, 0.5275], ["O", 0.851, 0.4236, 0.3561], ["O", 0.3351, 0.6419, 0.4551], ["O", 0.8167, 0.7034, 0.6927], ["O", 0.2934, 0.6406, 0.6518], ["O", 0.0902, 0.8607, 0.2992], ["La", 0.8473, 0.7309, 0.4931], ["O", 0.7601, 0.5194, 0.529], ["O", 0.4299, 0.1753, 0.3067], ["La", 0.9816, 0.3142, 0.7334], ["La", 0.2629, 0.9537, 0.7454], ["La", 0.7621, 0.8801, 0.6233], ["O", 0.9727, 0.2843, 0.2247], ["O", 0.5284, 0.7416, 0.3605], ["La", 0.8778, 0.7826, 0.2828], ["O", 0.0754, 0.1579, 0.3], ["La", 0.075, 0.898, 0.8634], ["La", 0.7342, 0.8847, 0.8647], ["O", 0.754, 0.2209, 0.7437], ["La", 0.0896, 0.8469, 0.3929], ["La", 0.4299, 0.5284, 0.3885], ["O", 0.8672, 0.0714, 0.3792], ["N", 0.7181, 0.1644, 0.2975], ["La", 0.6419, 0.6121, 0.7486], ["La", 0.4231, 0.5707, 0.8432], ["La", 0.605, 0.3066, 0.7244], ["La", 0.2139, 0.0871, 0.2836], ["N", 0.9799, 0.313, 0.6472], ["La", 0.7538, 0.5372, 0.3781], ["O", 0.0864, 0.8736, 0.4911], ["O", 0.915, 0.546, 0.6442], ["La", 0.8664, 0.0986, 0.2831], ["La", 0.521, 0.0784, 0.2599], ["La", 0.539, 0.0904, 0.493], ["O", 0.7539, 0.8959, 0.7207], ["O", 0.7808, 0.8858, 0.4839], ["O", 0.4296, 0.1952, 0.5253], ["La", 0.0815, 0.199, 0.6079], ["O", 0.1962, 0.7668, 0.5795], ["O", 0.2786, 0.9557, 0.8392], ["La", 0.2966, 0.6699, 0.7402], ["O", 0.2021, 0.0809, 0.5832], ["O", 0.9451, 0.6174, 0.4375], ["N", 0.8696, 0.7718, 0.3695], ["N", 0.5396, 0.7395, 0.5889], ["O", 0.3014, 0.2855, 0.2477], ["O", 0.0774, 0.5288, 0.7603], ["N", 0.4224, 0.8608, 0.291], ["La", 0.1844, 0.4219, 0.4906], ["La", 0.7361, 0.5462, 0.6176], ["La", 0.9587, 0.9527, 0.7368], ["La", 0.546, 0.7637, 0.4992], ["O", 0.5293, 0.4166, 0.3576], ["H", 0.2795, 0.9792, 0.1918], ["H", 0.9702, 0.2741, 0.1884], ["H", 0.6443, 0.3193, 0.1924], ["H", 0.7601, 0.5441, 0.2444], ["H", 0.4584, 0.7518, 0.9213], ["H", 0.836, 0.5304, 0.8346], ["H", 0.8587, 0.5318, 0.8954], ["H", 0.5686, 0.4434, 0.833]]}, "definitions": "The barrier for holes is the channel's valence edge less the insulator's, and that for electrons is the insulator's conduction edge less the channel's. By our own rule, the glass's valence edge passes over one filled level for every 20 anions, which in oxides usually puts it 0.2 to 0.7 eV under the highest, and with nitrogen can put it further. Its conduction edge passes over up to as many empty levels that are spread over fewer than ten atoms.", "notes_on_the_results": {"why_null": "Most of this design's stacks have no gap, so charge can cross their interfaces and pin the line-up. The mean barriers are left null, as are those of each stack with no gap."}, "run_times": ["r²SCAN and HSE06 on the channel in our DFT code, 2 runs (3 to 12 atoms): 17 to 235 s each on 16 vCPUs (AMD EPYC, Intel Xeon).", "melt, quench and vibrations of the glass with PET-MAD, 6 runs (92 atoms): 1,346 to 2,414 s each on 4 vCPUs (AMD EPYC).", "r²SCAN relaxation of the glass in our DFT code, 6 runs (92 atoms): 142 to 926 s each on 16 vCPUs (AMD EPYC, Intel Xeon).", "levels of the glass in our DFT code, once with HSE06 and twice with dielectric-dependent PBE0, 6 runs (92 atoms): 283 to 610 s each on 16 vCPUs (AMD EPYC, Intel Xeon).", "melt and quench of the film with PET-MAD, 16 runs (137 atoms): 1,112 to 4,088 s each on 4 vCPUs (AMD EPYC, Intel Xeon).", "relaxation of the sheet on the film with PET-MAD and D3, 16 runs (173 atoms): 159 to 730 s each on 4 vCPUs (AMD EPYC).", "r²SCAN+rVV10 relaxation of the stack in our DFT code, 16 runs (173 atoms): 170 to 827 s each on 16 vCPUs (AMD EPYC, Intel Xeon)."]}